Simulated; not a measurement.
{"formula": "NiCo2Te4", "space_group": "C2/m", "property": "relaxed structure and formation energy", "method": {"name": "r²SCAN", "program": "dft", "known_error": "On magnetic metals in our tests, it missed measured formation enthalpies by 0.08 eV per atom and volumes by 2% on average. Its competing phases and elements may have used any of our builds. Put on one zero, their energies agreed within 0.13 meV per atom in nine of ten, but about one magnetic run in fifty ended in another state."}, "notes": ["A learned potential took the relaxation's first steps, and DFT finished it. No distortion of lower symmetry was looked for, except any that an order of spins or orbitals brings, so the crystal may be unstable against one.", "The values with spin–orbit coupling rest on a further run, with no atom moved and the spins started along c. All the others leave it out.", "The hull is built from a list of measured and predicted phases of these elements, in the same method. Most of those were relaxed by a learned potential and then loosely by DFT, which in a few left the potential's cell as it was.", "In our tests the cohesive energies of 22 transition metals missed by 0.4 eV per atom on average, and a compound carries its elements' errors in proportion.", "The states at the Fermi level are averaged over about 0.1 eV.", "A label such as Te1 counts that element's sites, in the structure's order.", "The formation energy is relative to ferromagnetic fcc Ni, ferromagnetic fcc Co (lower in r²SCAN than its usual form) and trigonal Te.", "r²SCAN puts the magnetic metals Cr, Fe and Co too low in energy beside many of their compounds, so this crystal's energy above the hull may be too high."], "caution": "Some of these results are doubtful; see the notes after them.", "values": {"formation_energy_eV_per_atom": -0.12, "energy_above_hull_meV_per_atom": 59, "cohesive_energy_eV_per_atom": 3.43, "band_gap_eV": 0.0, "states_at_fermi_level_per_eV_per_atom": 0.36, "unenhanced_sommerfeld_coefficient_mJ_per_K2_per_mol_of_atoms": 0.86, "density_g_per_cm3": 8.09, "volume_Å3_per_atom": 20.13, "magnetic_order": "antiferromagnetic", "kind_of_order_is_decided_in_this_method": true, "net_moment_μB_per_formula_unit": 0.0, "formation_energy_with_spin_orbit_eV_per_atom": -0.114, "band_gap_with_spin_orbit_eV": 0.0, "states_at_fermi_level_with_spin_orbit_per_eV_per_atom": 0.37, "dimensions_of_bonding": 3, "is_polar": false, "nearest_neighbours_Å": {"Co–Te": 2.54, "Ni–Te": 2.66}, "neighbours": {"Ni": "6 Te at 2.66 Å and 2 Co at 2.77 Å [NiTe₆ octahedron, angles 86 to 94°]", "Co": "6 Te (3 at 2.54, 1 at 2.60 and 2 at 2.62 Å) and 1 Ni at 2.77 Å [CoTe₆ octahedron, angles 81 to 100°]", "Te1": "3 Co at 2.54 Å and 1 Ni at 2.66 Å", "Te2": "3 Co (1 at 2.60 and 2 at 2.62 Å) and 2 Ni at 2.66 Å"}, "shortest_distances_of_other_pairs_Å": {"Co–Co": 3.74, "Ni–Ni": 3.88}, "lowest_mixture_of_other_formulas": [{"formula": "Ni3Co3Te8", "space_group": "R-3m", "share_of_atoms": 0.667, "formation_energy_eV_per_atom": -0.197, "structure_is_from": "Alexandria"}, {"formula": "CoTe2", "space_group": "Pnnm", "share_of_atoms": 0.286, "formation_energy_eV_per_atom": -0.167, "structure_is_from": "the Materials Project"}, {"formula": "Co", "share_of_atoms": 0.048}], "energy_above_that_mixture_meV_per_atom": 59}, "structure": {"cell": {"a": 12.717, "b": 3.885, "c": 6.656, "beta": 121}, "sites": [["Ni", "2a", 0, 0, 0], ["Co", "4i", 0.2539, 0, 0.264], ["Te", "4i", 0.1304, 0, 0.467], ["Te", "4i", 0.3663, 0, 0.0306]], "relaxed_in": "r²SCAN", "before_relaxation": {"source": "a calculated one from the Alexandria database", "space_group": "C2/m", "cell": {"a": 12.613, "b": 3.91, "c": 6.697, "beta": 121.39}, "sites": [["Ni", "2a", 0, 0, 0], ["Co", "4i", 0.2529, 0, 0.2634], ["Te", "4i", 0.1289, 0, 0.4677], ["Te", "4i", 0.3665, 0, 0.0318]]}}, "notes_on_the_results": {"notes": ["Through its 6 Te, Ni shares faces with 2 Co, edges with 2 Ni, and corners with 12 Co. Through its 6 Te, Co shares a face with 1 Ni, edges with 6 Co, and corners with 6 Ni.", "Another structure of this formula, one built by analogy with a form of NiCo₂S₄, in space group Fd-3m, lies 59 meV per atom below the crystal. That structure has a formation energy of −0.179 eV per atom and 20.9 Å³ per atom, and is listed with 14 atoms in its primitive cell. On its own mesh of k-points, that structure's gap is zero in r²SCAN.", "The relaxed crystal is itself among the listed phases, one built by analogy with a form of NiCo₂Se₄.", "DFT often gives a metal weak moments that the real one lacks, so this one's may not be real."]}, "run_times": {"relaxation_and_ground_state": ["The learned potential PET-OMat, first guess at the structure, which DFT may not use (7 atoms): 11 s on 4 vCPUs (AMD EPYC).", "r²SCAN single point, 7 runs (7 atoms): from 13 s (72 k-points, spin-polarised) to 42 s (300 k-points, spin-polarised, light settings) on 4 vCPUs (AMD EPYC), summing to 2.6 min.", "r²SCAN single point, 20 runs: from 10 s (7 atoms, 784 k-points) to 79 s (14 atoms, 144 k-points, spin-polarised, light settings) on 16 vCPUs (AMD EPYC), summing to 8.2 min.", "r²SCAN relaxation, 9 runs (spin-polarised): from 23 s (7 atoms, 288 k-points, 6 steps) to 41 s (14 atoms, 120 k-points, 7 steps) on 16 vCPUs (AMD EPYC), summing to 4.3 min.", "r²SCAN single point with band energies (14 atoms, 336 k-points, bands at 232 k-points, spin-polarised): 52 s on 16 vCPUs (AMD EPYC).", "r²SCAN single point with density of states (14 atoms, 72 k-points, 576-point k-mesh for the density of states, spin-polarised): 34 s on 16 vCPUs (AMD EPYC).", "r²SCAN+SOC single point with density of states (14 atoms, 72 k-points, 576-point k-mesh for the density of states): 2.0 min on 16 vCPUs (AMD EPYC).", "Together these used 4.4 vCPU-hours."]}}